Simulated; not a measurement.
{"formula": "RbMnAs2O7", "space_group": "P-1", "property": "refractive index and optical absorption", "method": {"name": "r²SCAN+U by independent particles, moved to HSE06's gap, without excitons, local fields, phonons or spin–orbit coupling", "program": "dft", "known_error": "We have no test on magnets, and in our tests on 54 other crystals with direct gaps over 1.2 eV, it missed the refractive index measured below the gap by 3% on average."}, "notes": ["In a magnet one shift for all transitions is crude, and those within an ion's own shell, which colour many such crystals, are missing.", "The onsets share the error of HSE06's gap. In our tests on 44 magnetic insulators of 3d metals, HSE06 missed the measured gap, mostly an edge of absorption, by 0.7 eV on average, and was usually too wide.", "The remaining notes are on the crystal's structure and ground state.", "In our tests on oxides, the gap in r²SCAN with a U missed measured ones by 0.5 eV on average, and was about as often too wide as too narrow.", "r²SCAN+U can choose the wrong magnetic order, or give one to a crystal that really has none."], "structure": {"cell": {"a": 6.286, "b": 6.361, "c": 8.724, "alpha": 96.4, "beta": 102.11, "gamma": 103.28}, "sites": [["Rb", "1a", 0, 0, 0], ["Rb", "1b", 0, 0, 0.5], ["Mn", "2i", 0.3825, 0.6883, 0.2281], ["As", "2i", 0.1695, 0.4739, 0.8079], ["As", "2i", 0.4883, 0.2421, 0.3341], ["O", "2i", 0.0934, 0.6843, 0.2737], ["O", "2i", 0.2272, 0.6277, 0.6558], ["O", "2i", 0.2142, 0.6463, 0.973], ["O", "2i", 0.3218, 0.2864, 0.81], ["O", "2i", 0.3288, 0.3778, 0.2226], ["O", "2i", 0.4297, 0.9976, 0.2188], ["O", "2i", 0.4522, 0.2397, 0.5155]], "relaxed_in": "r²SCAN+U (U = 1.7 eV on Mn)", "starting_structure": "a guess, made by putting other elements into another crystal's structure, and relaxing or resizing it with learned potentials"}, "values": {"refractive_index_at_long_wavelengths": 1.77, "electronic_permittivity": 3.12, "refractive_index_at_589_nm": 1.81, "refractive_index_at_589_nm_by_polarisation": {"at 20° from c": 1.74, "at 41° from a": 1.82, "at 29° from b": 1.86}, "birefringence_at_long_wavelengths": 0.095, "birefringence_at_589_nm": 0.119, "abbe_number": 25, "onset_of_direct_absorption_at_1_per_μm_eV": 3.33, "onset_above_band_gap_eV": 0.3, "onset_of_direct_absorption_at_10_per_μm_eV": 4.45, "direct_absorption_at_589_nm_per_μm": 0, "efficiency_of_an_ideal_solar_cell_0.5_μm_thick_by_direct_absorption_percent": 1.8}, "ground_state": {"method": "r²SCAN+U", "program": "dft", "energy_above_hull_meV_per_atom": 0, "magnetic_order": "antiferromagnetic"}, "notes_on_the_results": {"notes": ["Every transition is moved up by 1.55 eV, which makes the least direct gap 3.29 eV, as in HSE06. The band gap in HSE06 is 3.03 eV, and without phonons nothing is absorbed between the two.", "The transition across r²SCAN+U's least direct gap, at Γ, is forbidden or nearly so: its Kane energy 2|p|²/m is under 0.01 eV. No transition at that point up to 3.0 eV higher has a mean Kane energy of 1 eV.", "Some polarisation reaches 1 per μm at 3.32 eV, and at 4.68 eV all of them do, a spread of 1.36 eV. The first polarisation lies at 6° from b and the last nearly perpendicular to the ab plane, 85° apart.", "Up to 10 eV, the mean ε₂, smoothed by 0.1 eV, has peaks of 0.43 at 3.6 eV, 1.1 at 4.8 eV and 2.8 at 7.3 eV.", "Sunlight (AM1.5G) offers 1.7 mA/cm² above the band gap of 3.03 eV, of which a film 500 nm thick on a mirror, with no reflection at its front, absorbs 0.7 by direct transitions. With only the radiative loss of a perfect absorber with that gap, a film's efficiency would be 1.8%."]}, "run_times": {"this_property": ["HSE06 single point with band energies (22 atoms, 24 k-points, bands at 5 k-points, spin-polarised): 2.0 min on 16 vCPUs (Intel Xeon).", "r²SCAN+U single point with independent-particle optics (22 atoms, 120 k-points, 30-point k-mesh for the optics, 175 bands, k·p interpolation between the k-points, spin-polarised): 60 s on 16 vCPUs (AMD EPYC).", "r²SCAN+U single point with independent-particle optics (22 atoms, 120 k-points, 1 k-point for the optics, 43 empty bands, spin-polarised): 76 s on 16 vCPUs (AMD EPYC).", "Together these used 69 vCPU-minutes."]}}